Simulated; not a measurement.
{"material": "R-3c InF₃(10-11) on I-42d CuBS₂(101)", "family": "junctions of semiconductors and insulators", "design": {"substrate": "CuBS2", "film": "InF3", "fit": 1}, "method": "One abrupt interface between two stoichiometric slabs in vacuum, at 0 K, with the film strained to the substrate. Indices are on the axes of each space group's standard setting. Each crystal was relaxed beforehand in r²SCAN+rVV10 in VASP. The learned potential PET-MAD ranked its faces and endings, and with D3 chose the arrangement, and but for magnetic metals and some other magnets set the film's thinning and inner displacements and each slab's far face, which DFT holds as they are. r²SCAN+rVV10 in our DFT code (PAW, 480 eV, dipole correction) relaxed up to 6 Å on each side of the interface, and the same atoms of each slab alone, for up to three pairs of endings. The values are those of the pair with the highest work of separation less the cost of its two cuts, which is the potential's less what the bare slabs gain in DFT. Band edges are those of the unstrained bulk crystals in HSE06, plus any spin–orbit shift from r²SCAN in VASP, lined up by the atoms' potentials in each slab's middle, and followed to the interface along any field there.", "check_against_measurements": {"summary": "The valence offsets were compared with published measurements on 103 pairs, whatever face was measured, and the conduction offsets on 40, many of them derived from measured gaps. They were 0.91 and 0.93 eV off (root mean square). Half of the valence offsets were within 0.38 eV, but 19 missed by over 1 eV, and the worst by 3.9 eV. Sorted afterwards, those with a face that is said to be made neutral by a partly filled plane, or with a warning of a field, did no better than predicting no change, and those with a gap of over 6 eV were about 1.2 eV off. The work and the dipole are unchecked. About a fifth of the library was added after this comparison: most of its magnets, ordered alloys and semimetals, every crystal of over 24 atoms, and those with Pr, Nd or a noble gas.", "properties": {"valence offset": {"bar": "missed, with a mean error in a change of 0.92 eV, against a bar of 0.35 and 1.76 for predicting no change", "least_change_taken_as_resolved": "0.95 eV"}, "conduction offset": {"bar": "missed, with a mean error in a change of 0.70 eV, against a bar of 0.35 and 1.42 for predicting no change", "least_change_taken_as_resolved": "0.95 eV"}}}, "known_limit": "Our DFT code often warns that a k-mesh, which is shifted off Γ, lacks the crystal's symmetry. For 107 bulk crystals with that warning, the HSE06 gaps were within 0.1 eV of VASP's. Its effect on the slabs is untested.", "warnings": ["Nothing tests how far the two crystals would react in time, or whether this interface could be grown. Other faces, endings or oxygen contents can give very different values."], "caution": "Some of these results are doubtful; see the notes after them.", "substrate": {"formula": "CuBS2", "space_group": "I-42d", "lattice_lengths_A": [4.974, 4.974, 9.012], "face": "(101)", "cells_in_the_ending": 1, "outer_planes_before_relaxing": "S, B at 0.3 Å, S at 0.9 Å, B at 1.4 Å", "on_the_relaxed_bare_face": "each element's outermost atom lies at a depth of 0.0 Å for S, 0.8 Å for B and 2.4 Å for Cu", "hse06_gap_eV": 2.74, "r2scan_rvv10_gap_without_spin_orbit_coupling_eV": 1.91, "spin_orbit_coupling_included": true, "bare_ionisation_energy_eV": 6.38, "bare_electron_affinity_eV": 3.64}, "film": {"formula": "InF3", "space_group": "R-3c", "lattice_lengths_A": [5.083, 5.083, 14.821], "face": "(10-11)", "cells_in_the_ending": 2, "outer_planes_before_relaxing": "F, F₂ at 0.7 Å, In₂ at 1.1 Å, F₂ at 1.4 Å", "on_the_relaxed_bare_face": "each element's outermost atom lies at a depth of 0.0 Å for F and 1.9 Å for In", "note": "The lattice lengths are the unstrained crystal's, and the bare levels the strained film's.", "hse06_gap_eV": 6.44, "r2scan_rvv10_gap_without_spin_orbit_coupling_eV": 5.04, "spin_orbit_coupling_included": true, "bare_ionisation_energy_eV": 12.99, "bare_electron_affinity_eV": 6.55}, "fit": "2 cells of InF₃(10-11) on 2 of CuBS₂(101), with [1-10-1] along [11-1], in 51.2 Å² and 160 atoms; the film is strained by −0.1% and −2.1% in the plane and +2.1% along its normal", "values": {"valence_offset_eV": -5.32, "conduction_offset_eV": -1.62, "work_of_separation_J_per_m2": 1.24, "shortest_distance_across_A": 1.38, "interface_dipole_eV": 1.29, "alignment": "staggered (type II), with the lower conduction edge in InF₃ and the higher valence edge in CuBS₂"}, "standard_errors": {}, "definitions": {"valence_offset_eV": "The film's valence edge less the substrate's.", "conduction_offset_eV": "The film's conduction edge less the substrate's.", "work_of_separation_J_per_m2": "The energy to part the interface into two relaxed slabs, with the film still strained.", "shortest_distance_across_A": "The shortest distance between an atom of the substrate and one of the film.", "interface_dipole_eV": "How far joining raises the film's levels against the substrate's, from where a common vacuum level puts them."}, "search": ["the learned potential PET-MAD, with D3's dispersion, relaxed 96 placings of 6 pairs of endings, and has a work of separation of 1.30 J/m² for this one", "CuBS₂ ends, before relaxing and in one cell of its face, in S, B at 0.3 Å, S at 0.9 Å, B at 1.4 Å", "InF₃(10-11) is made neutral by a partly filled outer plane, and ends, before relaxing and in 2 cells of its face, in F, F₂ at 0.7 Å, In₂ at 1.1 Å, F₂ at 1.4 Å"], "other_endings": ["in the same DFT with CuBS₂ ending in Cu, S at 0.5 Å, Cu at 1.1 Å, S at 1.9 Å, which ranks 0.26 J/m² behind: valence offset −4.98 eV, conduction offset −1.28 eV, dipole +2.41 eV and work of separation 0.98 J/m², with a bare ionisation energy of 5.60 eV for CuBS₂ and F–Cu nearest across (its joined cell's furthest atom, of F, moved 0.80 Å; less sure, for a rearranged bare slab)", "in the same DFT with InF₃ ending in F, F at 0.7 Å, In at 1.1 Å, F at 1.4 Å, which ranks 0.47 J/m² behind: valence offset −5.59 eV, conduction offset −1.89 eV, dipole +0.69 eV and work of separation 0.83 J/m², with a bare ionisation energy of 12.66 eV for InF₃ and F–B nearest across (its joined cell's furthest atom, of F, moved 2.37 Å; less sure, for charge in r²SCAN's own bands, a rearranged joined cell, a rearranged bare slab and the start of a reaction or of mixing)"], "bonding": "shortest distance across 1.38 Å (F–B, the film's atom first); contacts within 1.17 times their covalent radii and 0.7 Å of both atoms' shortest: F–B 3.9 per nm² at 1.38–1.41 Å, In–S 3.9 per nm² at 2.46 Å", "structure": {"cell_A": [[-2.487, 5.147, 0.0], [-7.462, -5.147, 0.0], [0.0, 0.0, 57.6]], "symbols": "Cu S Cu S B S B S Cu S Cu S B S B S Cu S Cu S B S B S Cu S Cu S B S B S Cu S Cu S B S B S Cu S Cu S B S B S Cu S Cu S B S B S Cu S Cu S B S B S Cu S Cu S B S B S Cu S Cu S B S B S F F F In In F F F F F F In In F F F F F F In In F F F F F F In In F F F F F F In In F F F F F F In In F F F F F F In In F F F F F F In In F F F F F F In In F F F F F F In In F F F", "substrate_atoms": 80, "positions_from_the_learned_potential_A": [[-2.4, 3.95, 6.99], [-8.11, -0.06, 6.84], [-7.22, -3.94, 7.81], [-6.27, -2.01, 8.36], [-7.51, -0.5, 8.6], [-1.5, 1.08, 9.18], [-2.48, 2.66, 9.74], [-8.71, -1.02, 10.05], [-7.47, -4.45, 10.82], [-3.46, 2.26, 11.36], [-7.46, -1.29, 11.91], [-1.24, 0.42, 12.68], [-2.49, 1.88, 12.99], [-8.97, -1.68, 13.54], [-2.49, 5.06, 14.08], [-3.73, 1.37, 14.4], [-7.46, -2.06, 15.17], [-5.96, -0.48, 15.72], [-2.49, 1.11, 16.26], [-8.71, -2.32, 17.04], [-2.49, 4.28, 17.35], [-3.99, 0.72, 17.89], [-7.46, -2.84, 18.44], [-6.22, -1.37, 18.75], [-2.49, 0.34, 19.53], [-0.98, 1.93, 20.07], [-2.49, 3.51, 20.62], [-3.73, 0.08, 21.39], [-7.46, -3.61, 21.7], [-6.48, -2.02, 22.25], [-7.46, -0.43, 22.79], [-1.23, 1.02, 23.11], [-2.44, 2.76, 23.85], [-8.41, -0.79, 24.42], [-7.51, -4.41, 25.02], [-3.76, 2.5, 25.64], [-7.41, -1.2, 26.07], [-1.49, 0.36, 26.7], [-2.58, 1.93, 27.08], [-8.78, -1.67, 27.33], [-4.89, -1.19, 6.99], [-3.13, -0.06, 6.84], [-4.73, 1.21, 7.81], [-3.78, 3.14, 8.36], [-2.53, -0.5, 8.6], [-6.48, 1.08, 9.18], [-4.96, -2.49, 9.74], [-3.74, -1.02, 10.05], [-4.99, 0.7, 10.82], [-5.95, -2.88, 11.36], [-2.49, -1.29, 11.91], [-6.22, 0.42, 12.68], [-4.97, -3.27, 12.99], [-3.99, -1.68, 13.54], [-4.97, -0.09, 14.08], [-6.22, -3.78, 14.4], [-4.97, 3.08, 15.17], [-0.98, -0.48, 15.72], [-7.46, 1.11, 16.26], [-3.73, -2.32, 17.04], [-4.97, -0.86, 17.35], [-6.48, -4.42, 17.89], [-4.97, 2.31, 18.44], [-3.73, 3.77, 18.75], [-7.46, 0.34, 19.53], [-5.96, 1.93, 20.07], [-4.97, -1.63, 20.62], [-8.71, 0.08, 21.39], [-4.97, 1.54, 21.7], [-3.99, 3.13, 22.25], [-2.49, -0.43, 22.81], [-6.22, 1.03, 23.09], [-4.96, -2.4, 23.89], [-3.47, -0.79, 24.43], [-5.02, 0.77, 24.96], [-6.2, -2.7, 25.73], [-2.45, -1.15, 26.07], [-6.41, 0.32, 26.65], [-4.97, -3.25, 27.13], [-3.6, -1.85, 27.51], [-3.96, 1.86, 50.76], [-1.46, 1.98, 49.11], [-5.87, -3.55, 50.53], [-3.55, 1.72, 48.88], [-6.82, -3.54, 48.88], [-5.18, 0.44, 48.47], [-2.7, 4.94, 48.41], [-4.55, 3.15, 47.78], [-6.96, -1.74, 47.96], [-2.9, 0.77, 47.15], [-7.86, 1.0, 47.43], [-6.25, -0.18, 46.82], [-1.31, -0.42, 46.63], [-4.66, -1.43, 46.24], [-2.16, 3.51, 46.26], [-5.48, 1.34, 45.66], [-7.94, -3.88, 45.72], [-2.1, -1.09, 44.87], [-7.16, -1.05, 45.14], [-3.79, -2.26, 44.53], [-8.71, -2.3, 44.54], [-5.43, -3.47, 44.12], [-2.94, 1.68, 44.12], [-4.55, -0.69, 43.46], [-9.52, -0.69, 43.46], [-5.43, 2.1, 42.79], [-7.92, -3.05, 42.79], [-6.27, -4.24, 42.38], [-3.78, 0.91, 42.38], [-7.11, -0.27, 41.97], [-2.13, -0.27, 41.97], [-5.5, -2.64, 41.3], [-3.02, 2.51, 41.3], [-4.62, 0.14, 40.63], [-9.59, 0.14, 40.63], [-6.27, -1.04, 40.22], [-3.78, 4.11, 40.22], [-7.92, -2.22, 39.81], [-5.43, 2.93, 39.81], [-7.03, 0.56, 39.15], [-2.06, 0.56, 39.15], [-5.43, -1.8, 38.48], [-2.94, 3.35, 38.48], [-1.3, 2.16, 38.07], [-6.27, 2.16, 38.07], [-7.11, -4.17, 37.66], [-4.62, 0.98, 37.66], [-7.99, -1.39, 36.99], [-3.02, -1.39, 36.99], [-7.1, 1.39, 36.32], [-2.13, 1.39, 36.32], [-8.76, 0.22, 35.91], [-3.78, 0.22, 35.91], [-2.94, 4.18, 35.5], [-5.43, -0.97, 35.5], [-7.03, -3.33, 34.84], [-4.55, 1.82, 34.84], [-7.98, -0.54, 34.12], [-2.92, -0.55, 34.15], [-3.73, 3.4, 33.8], [-6.32, -1.72, 33.79], [-2.17, 2.13, 33.21], [-4.61, -2.87, 33.5], [-0.52, -0.22, 32.57], [-5.5, -0.16, 32.62], [-7.14, -2.54, 32.04], [-4.55, 2.68, 32.04], [-1.29, 1.36, 31.51], [-6.25, 1.57, 31.8], [-2.88, 0.26, 30.62], [-7.89, 0.45, 31.22], [-1.93, 3.02, 30.44], [-4.56, -1.98, 30.76], [-7.72, -4.48, 29.8], [-5.39, 1.25, 29.89], [-4.43, -0.46, 29.4], [-8.51, -0.5, 29.52], [-3.27, 1.74, 28.25], [-5.61, -3.52, 28.34], [-6.51, -1.04, 29.34]], "relaxed_positions_A": [[-2.4, 3.95, 6.99], [-8.11, -0.06, 6.84], [-7.22, -3.94, 7.81], [-6.27, -2.01, 8.36], [-7.51, -0.5, 8.6], [-1.5, 1.08, 9.18], [-2.48, 2.66, 9.74], [-8.71, -1.02, 10.05], [-7.47, -4.45, 10.82], [-3.46, 2.26, 11.36], [-7.46, -1.29, 11.91], [-1.24, 0.42, 12.68], [-2.49, 1.88, 12.99], [-8.97, -1.68, 13.54], [-2.49, 5.06, 14.08], [-3.73, 1.37, 14.4], [-7.46, -2.06, 15.17], [-5.96, -0.48, 15.72], [-2.49, 1.11, 16.26], [-8.71, -2.32, 17.04], [-2.49, 4.28, 17.35], [-3.99, 0.72, 17.89], [-7.46, -2.84, 18.44], [-6.22, -1.37, 18.75], [-2.49, 0.34, 19.53], [-0.98, 1.93, 20.07], [-2.49, 3.51, 20.62], [-3.73, 0.08, 21.39], [-7.46, -3.61, 21.7], [-6.48, -2.02, 22.25], [-7.46, -0.43, 22.79], [-1.23, 1.02, 23.13], [-2.44, 2.76, 23.84], [-8.41, -0.81, 24.44], [-7.5, -4.42, 25.02], [-3.75, 2.47, 25.64], [-7.4, -1.23, 26.06], [-1.48, 0.32, 26.71], [-2.59, 1.89, 27.07], [-8.71, -1.78, 27.37], [-4.89, -1.19, 6.99], [-3.13, -0.06, 6.84], [-4.73, 1.21, 7.81], [-3.78, 3.14, 8.36], [-2.53, -0.5, 8.6], [-6.48, 1.08, 9.18], [-4.96, -2.49, 9.74], [-3.74, -1.02, 10.05], [-4.99, 0.7, 10.82], [-5.95, -2.88, 11.36], [-2.49, -1.29, 11.91], [-6.22, 0.42, 12.68], [-4.97, -3.27, 12.99], [-3.99, -1.68, 13.54], [-4.97, -0.09, 14.08], [-6.22, -3.78, 14.4], [-4.97, 3.08, 15.17], [-0.98, -0.48, 15.72], [-7.46, 1.11, 16.26], [-3.73, -2.32, 17.04], [-4.97, -0.86, 17.35], [-6.48, -4.42, 17.89], [-4.97, 2.31, 18.44], [-3.73, 3.77, 18.75], [-7.46, 0.34, 19.53], [-5.96, 1.93, 20.07], [-4.97, -1.63, 20.62], [-8.71, 0.08, 21.39], [-4.97, 1.54, 21.7], [-3.99, 3.13, 22.25], [-2.49, -0.43, 22.8], [-6.22, 1.02, 23.11], [-4.96, -2.4, 23.87], [-3.47, -0.81, 24.44], [-5.01, 0.74, 24.98], [-6.18, -2.72, 25.71], [-2.43, -1.18, 26.04], [-6.4, 0.3, 26.68], [-4.98, -3.27, 27.12], [-3.57, -1.9, 27.51], [-4.0, 1.89, 50.74], [-1.49, 2.01, 49.09], [-5.9, -3.52, 50.5], [-3.59, 1.75, 48.86], [-6.86, -3.51, 48.86], [-5.22, 0.47, 48.45], [-2.74, 4.97, 48.38], [-4.59, 3.18, 47.76], [-7.0, -1.71, 47.94], [-2.94, 0.8, 47.13], [-7.9, 1.03, 47.41], [-6.28, -0.15, 46.8], [-1.34, -0.39, 46.61], [-4.7, -1.41, 46.22], [-2.2, 3.54, 46.24], [-5.52, 1.36, 45.63], [-7.98, -3.85, 45.7], [-2.14, -1.06, 44.85], [-7.2, -1.02, 45.12], [-3.83, -2.23, 44.51], [-8.75, -2.28, 44.52], [-5.47, -3.44, 44.1], [-2.98, 1.7, 44.1], [-4.58, -0.66, 43.43], [-9.56, -0.66, 43.43], [-5.47, 2.12, 42.77], [-7.96, -3.02, 42.77], [-6.31, -4.21, 42.36], [-3.82, 0.94, 42.36], [-7.14, -0.24, 41.95], [-2.17, -0.24, 41.95], [-5.54, -2.61, 41.28], [-3.05, 2.54, 41.28], [-4.66, 0.17, 40.61], [-9.63, 0.17, 40.61], [-6.31, -1.01, 40.2], [-3.82, 4.14, 40.2], [-7.96, -2.19, 39.79], [-5.47, 2.96, 39.79], [-7.07, 0.59, 39.12], [-2.1, 0.59, 39.12], [-5.47, -1.77, 38.46], [-2.98, 3.37, 38.46], [-1.33, 2.19, 38.05], [-6.31, 2.19, 38.05], [-7.14, -4.14, 37.64], [-4.66, 1.01, 37.64], [-8.03, -1.36, 36.97], [-3.05, -1.36, 36.97], [-7.14, 1.42, 36.3], [-2.17, 1.42, 36.3], [-8.79, 0.24, 35.89], [-3.82, 0.24, 35.89], [-2.98, 4.21, 35.48], [-5.47, -0.94, 35.48], [-7.07, -3.3, 34.82], [-4.58, 1.84, 34.82], [-8.01, -0.55, 34.14], [-2.94, -0.55, 34.17], [-3.76, 3.42, 33.75], [-6.34, -1.7, 33.73], [-2.2, 2.15, 33.21], [-4.64, -2.86, 33.46], [-0.59, -0.14, 32.59], [-5.56, -0.08, 32.67], [-7.19, -2.54, 32.03], [-4.59, 2.68, 32.04], [-1.36, 1.39, 31.45], [-6.31, 1.6, 31.71], [-2.94, 0.29, 30.62], [-7.96, 0.47, 31.19], [-1.98, 3.11, 30.48], [-4.56, -1.88, 30.77], [-7.76, -4.46, 29.8], [-5.4, 1.28, 29.87], [-4.46, -0.43, 29.28], [-8.55, -0.47, 29.44], [-3.28, 1.69, 28.25], [-5.64, -3.53, 28.34], [-6.53, -1.0, 29.42]], "largest_force_eV_per_A": 0.025}, "notes_on_the_results": {"warnings": ["InF₃'s bare levels, and so the dipole, are those of its partly filled plane, and may be far from a real surface's. So may the line-up, where the crystals hardly bond.", "The joined cell has rearranged, moving an atom of F in InF₃ by 2.8 Å, and another search could end elsewhere.", "Alone, the slab of InF₃ has rearranged, moving an atom of F by 2.0 Å. Its bare levels are that slab's, and the work is measured against it.", "The calculated cell of InF₃ differs in shape from its measured one by over 5%, so the fit and the strains may not be the real crystal's."]}, "run_times": ["structure search with the learned potential PET-MAD and D3 (160 atoms): 1,051 s on 16 vCPUs (AMD EPYC).", "r²SCAN+rVV10 potentials and edges of a bulk crystal in our DFT code, 2 runs (8 atoms): 5 to 10 s each on 16 vCPUs (AMD EPYC).", "HSE06 band edges of a bulk crystal in our DFT code, 2 runs (8 atoms): 8 to 9 s each on 16 vCPUs (AMD EPYC, Intel Xeon).", "r²SCAN+rVV10 relaxation of a slab in our DFT code, 7 runs (80 to 160 atoms): 56 to 599 s each on 16 vCPUs (AMD EPYC, Intel Xeon).", "r²SCAN+rVV10 single point of a slab in our DFT code, 7 runs (80 to 160 atoms): 57 to 472 s each on 16 vCPUs (AMD EPYC, Intel Xeon)."]}